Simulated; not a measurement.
{"formula": "Bi2MnGeS6", "space_group": "R3", "property": "effective masses", "method": {"name": "r²SCAN without spin–orbit coupling or phonons, as the bare bands' conductivity masses, averaged over each edge's carriers at 300 K", "program": "The DFT code and BoltzTraP2 26.3.1", "known_error": "We have no test on magnets, whose masses depend strongly on the functional."}, "notes": ["A carrier's mass is the harmonic mean over directions.", "The distance to the next band is the least at one k-point, among the states within 0.1 eV of the edge.", "The masses are averaged over magnetic domains.", "Spin–orbit coupling on its heavy atoms can change the masses markedly.", "The moments are held in their order, which a real crystal may have lost at 300 K. Another order, even of nearly the same energy, can halve or double a heavy mass.", "The remaining notes are on the crystal's structure and ground state.", "Without spin–orbit coupling, the gap in r²SCAN of a compound of Pb, Bi or Po can be far wider than the real one, as it is in PbTe and Bi₂Te₃.", "r²SCAN can choose the wrong magnetic order, or give one to a crystal that really has none."], "caution": "Some of these results are doubtful; see the notes after them.", "structure": {"cell": {"a": 6.749, "c": 17.117}, "sites": [["Bi", "3a", 0, 0, 0], ["Bi", "3a", 0, 0, 0.5018], ["Mn", "3a", 0, 0, 0.7111], ["Ge", "3a", 0, 0, 0.2063], ["S", "9b", -0.0224, 0.5865, 0.4454], ["S", "9b", 0.0785, 0.337, 0.2782]], "relaxed_in": "r²SCAN", "starting_structure": "a calculated one from the Alexandria database"}, "values": {"electron_mass_mₑ": 1.6, "electron_masses_by_direction_mₑ": {"in the ab plane": 1.8, "along c": 1.2}, "electron_density_of_states_mass_mₑ": 2.4, "effective_density_of_conduction_states_at_300_K_per_cm3": 9.3e+19, "distance_to_the_next_conduction_band_of_its_spin_eV": 0.2, "hole_mass_mₑ": 1.1, "hole_masses_by_direction_mₑ": {"in the ab plane": 1.2, "along c": 0.95}, "hole_density_of_states_mass_mₑ": 2.1, "effective_density_of_valence_states_at_300_K_per_cm3": 7.6e+19, "distance_to_the_next_valence_band_of_its_spin_eV": 0.09}, "ground_state": {"method": "r²SCAN", "program": "dft", "energy_above_hull_meV_per_atom": 123, "magnetic_order": "antiferromagnetic"}, "notes_on_the_results": {"notes": ["The gap of these bands, 0.59 eV, is well under HSE06's, 1.21, but HSE06 can overstate the gaps of such compounds, so either may be the nearer.", "The real crystal may be a metal, without these band edges.", "The magnetic cell is twice as large as the crystal's primitive cell. That folds the bands, so the next band can be the same one, brought from another wavevector.", "The remaining notes are on the crystal's structure and ground state.", "In its magnetic order, a distortion strains the crystal by up to 0.5% and shifts atoms by up to 0.01 Å, which is averaged out in the structure that is given."]}, "run_times": {"this_property": ["r²SCAN single point with band energies, 6 runs (20 atoms, 90 k-points, spin-polarised): from 37 s (bands at 1 k-point) to 2.7 min (bands at 320 k-points) on 16 vCPUs, summing to 10 min.", "BoltzTraP2, band interpolation and Boltzmann transport (20 atoms, 10 bands, 578 irreducible k-points): 5 s on 4 vCPUs (Intel Xeon).", "Together these used 2.7 vCPU-hours."]}}